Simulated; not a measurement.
{"formula": "Y3Pt2", "space_group": "P-3m1", "property": "Bader charges", "method": {"name": "r²SCAN, with Bader's analysis of the density", "program": "our DFT code", "known_error": "In our tests on over 100 crystals, our DFT code's and VASP's mean charges of an element differed by 0.01 e in the median, and by about 0.3 e at most, in perchlorates, where our DFT code's match a calculation with all the electrons."}, "notes": ["A Bader charge is not an oxidation state: in a salt it's usually smaller, and in an alloy it also counts how the atoms share the space.", "Our own script averages the atoms' charges, and gives any maximum of the density on a bond between two like atoms of a non-metal or metalloid to those atoms.", "Electrons between the atoms, as in an electride, count as an atom's unless the density has a maximum there.", "The values leave out spin–orbit coupling."], "structure": {"cell": {"a": 4.856, "c": 6.031}, "sites": [["Y", "1a", 0, 0, 0], ["Y", "2d", "1/3", "2/3", 0.3355], ["Pt", "2d", "1/3", "2/3", 0.8242]], "relaxed_in": "r²SCAN", "starting_structure": "a calculated one from the Alexandria database"}, "values": {"mean_charges_e": {"Y": 1.64, "Pt": -2.46}, "mean_basin_volumes_Å3": {"Y": 16.8, "Pt": 36.4}}, "ground_state": {"method": "r²SCAN", "program": "our DFT code", "energy_above_hull_meV_per_atom": 29, "magnetic_order": "none"}, "notes_on_the_results": {"notes": ["The remaining notes are on the crystal's structure and ground state.", "Another structure of this formula, one built by analogy with a form of Y₃Pd₂, in space group R-3, lies 19 meV per atom below the crystal."]}, "run_times": {"this_property": ["Our DFT code, r²SCAN single point with Bader charges (5 atoms, 900 k-points): 18 s on 4 vCPUs (Intel Xeon)."]}}